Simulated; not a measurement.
{"formula": "LiIrPt2", "space_group": "Cmmm", "property": "Bader charges", "method": {"name": "r²SCAN, with Bader's analysis of the density", "program": "our DFT code", "known_error": "In our tests on over 100 crystals, our DFT code's and VASP's mean charges of an element differed by 0.01 e in the median, and by about 0.3 e at most, in perchlorates, where our DFT code's match a calculation with all the electrons."}, "notes": ["A Bader charge is not an oxidation state: in a salt it's usually smaller, and in an alloy it also counts how the atoms share the space.", "Our own script averages the atoms' charges, and gives any maximum of the density on a bond between two like atoms of a non-metal or metalloid to those atoms.", "Electrons between the atoms, as in an electride, count as an atom's unless the density has a maximum there.", "The values leave out spin–orbit coupling."], "structure": {"cell": {"a": 5.433, "b": 7.651, "c": 2.703}, "sites": [["Li", "2a", 0, 0, 0], ["Ir", "2b", 0.5, 0, 0], ["Pt", "4f", 0.25, 0.25, 0.5]], "relaxed_in": "r²SCAN", "starting_structure": "a calculated one from the Alexandria database"}, "values": {"mean_charges_e": {"Li": 0.87, "Ir": -0.09, "Pt": -0.39}, "mean_basin_volumes_Å3": {"Li": 3.0, "Ir": 16.1, "Pt": 18.5}}, "ground_state": {"method": "r²SCAN", "program": "our DFT code", "energy_above_hull_meV_per_atom": 0, "magnetic_order": "none"}, "run_times": {"this_property": ["Our DFT code, r²SCAN single point with Bader charges (4 atoms, 3,456 k-points): 13 s on 4 vCPUs (AMD EPYC)."]}}